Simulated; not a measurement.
{"formula": "InTaO4", "space_group": "P2/c", "property": "the elastic constants, and the bulk, shear and Young's moduli", "method": {"name": "small strains, starting from the crystal as relaxed in RPBE", "program": "our DFT code", "run_in": "RPBE", "as_run": ["Our DFT code strained the relaxed crystal, in RPBE."], "in_general": "The cell is strained slightly along each independent direction, its atoms are relaxed, and the elastic constants are read from the stresses, in the ground state's own method and magnetic order. The moduli are Hill's means for a dense polycrystal at 0 K. They say how a perfect crystal gives at first, and nothing of when it yields or breaks. Our DFT code, VASP or ABINIT gives the forces and stresses, and our own scripts fit the constants to them. Outside our DFT code they also relax the atoms, and they correct VASP's stress for its cutoff."}, "notes": ["Our DFT code strained the relaxed crystal, in RPBE."], "values": {"bulk_modulus_in_GPa": 156, "shear_modulus_in_GPa": 63, "Young's_modulus_in_GPa": 168}, "structure": {"cell": {"a": 4.922, "b": 5.933, "c": 5.256, "beta": 91.48}, "sites": [["In", "2e", 0, 0.1762, 0.25], ["Ta", "2f", 0.5, 0.6704, 0.25], ["O", "4g", 0.2412, 0.1247, 0.6008], ["O", "4g", 0.2882, 0.3955, 0.0631]], "relaxed_in": "RPBE", "starting_structure": "a measured one from the Crystallography Open Database"}, "notes_on_the_results": {"notes": ["Elastic constants in GPa (atoms relaxed under strains of about 1%, x along a and y in the plane of a and b): C₁₁ = 228, C₁₂ = 120, C₁₃ = 125, C₂₂ = 219, C₂₃ = 101, C₃₃ = 269, C₄₄ = 69.9, C₅₅ = 80.2, C₆₆ = 51.5, C₁₅ = 7.0, C₂₅ = 0.2, C₃₅ = 16.1, C₄₆ = −6.5.", "A polycrystal, by Hill's mean: bulk modulus 156 GPa, shear modulus 63.5 GPa, Young's modulus 168 GPa, Poisson's ratio 0.32."]}, "run_times": {"this_calculation": ["Our DFT code, RPBE relaxation in a fixed cell for the elastic constants, 5 runs (12 atoms, 120 k-points): from 23 s to 67 s (both of those: 7 steps) on 4 vCPUs, summing to 3.8 min.", "Our DFT code, RPBE relaxation in a fixed cell for the elastic constants, 4 runs (12 atoms, 120 k-points): from 15 s (6 steps) to 29 s (7 steps) on 16 vCPUs (Intel Xeon), summing to 83 s.", "Together these used 37 vCPU-minutes."]}}